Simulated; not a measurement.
{"formula": "Na3Pr2TbTe6", "space_group": "C2/m", "property": "effective masses", "method": {"name": "r²SCAN+rVV10 without spin–orbit coupling or phonons, as the bare bands' conductivity masses, averaged over each edge's carriers at 300 K", "program": "Our DFT code and BoltzTraP2 26.3.1", "known_error": "We have no test with 4f electrons in the core, and in our tests against HSE06 with spin–orbit coupling, r²SCAN's mean masses were 8% off for the electrons of 12 semiconductors and 13% off for the holes of nine, which were mostly too light."}, "notes": ["A carrier's mass is the harmonic mean over directions.", "The distance to the next band is the least at one k-point, among the states within 0.1 eV of the edge.", "Spin–orbit coupling on its heavy atoms can change the masses markedly.", "Real 4f levels, which are left out, can lie within the gap, and then take the place of a band edge.", "Coordinates of k are in the reciprocal axes of the conventional cell.", "The remaining notes are on the crystal's structure and ground state.", "Pr and Tb are calculated as trivalent, with their 4f electrons held in the core, so those moments and levels are left out. Their PAW files are pslibrary's, regenerated with an added f projector that was set by agreement with VASP.", "The gap in r²SCAN+rVV10 is typically 20 to 30% too narrow, by our tests.", "With spin–orbit coupling a gap in r²SCAN+rVV10 is usually too narrow, so it needn't be nearer the real one than the gap without.", "The ground state's values with spin–orbit coupling are our DFT code's without it, plus the changes that VASP finds in r²SCAN, since our DFT code can't add it with our PAW files that hold 4f electrons in the core."], "caution": "The crystal's structure or ground state is in some doubt; see the notes after the results.", "structure": {"cell": {"a": 7.795, "b": 13.502, "c": 7.877, "beta": 109.27}, "sites": [["Na", "2a", 0, 0, 0], ["Na", "4g", 0, 0.3308, 0], ["Pr", "4h", 0, 0.1663, 0.5], ["Tb", "2d", 0, 0.5, 0.5], ["Te", "4i", 0.256, 0, 0.742], ["Te", "8j", 0.2431, 0.3374, 0.742]], "relaxed_in": "r²SCAN+rVV10", "starting_structure": "a calculated one from the Alexandria database"}, "values": {"electron_mass_mₑ": 0.44, "electron_masses_by_direction_mₑ": {"along a": 0.4, "along b": 0.4, "normal to the ab plane": 0.57}, "electron_density_of_states_mass_mₑ": 1.2, "effective_density_of_conduction_states_at_300_K_per_cm3": 3.2e+19, "conduction_bottom_at": "zone-boundary point k = (0, 1, 0)", "distance_to_the_next_conduction_band_eV": 0.27, "hole_mass_mₑ": 0.63, "hole_masses_by_direction_mₑ": {"along a": 0.49, "along b": 0.49, "normal to the ab plane": 1.4}, "hole_density_of_states_mass_mₑ": 1.2, "effective_density_of_valence_states_at_300_K_per_cm3": 3.1e+19, "valence_top_at": "Γ", "distance_to_the_next_valence_band_eV": 0.0}, "ground_state": {"method": "r²SCAN+rVV10", "program": "our DFT code", "energy_above_hull_meV_per_atom": 2, "magnetic_order_without_4f_moments": "none"}, "notes_on_the_results": {"notes": ["Two bands meet at the valence top, to within 5 meV.", "The remaining notes are on the crystal's structure and ground state.", "The ground state's band edges weren't searched for again with spin–orbit coupling, so its gap with that may be too wide."]}, "run_times": {"this_property": ["Our DFT code, r²SCAN+rVV10 single point with band energies, 6 runs (12 atoms, 3×3×3 k-mesh): from 9 s (bands at 46 k-points) to 44 s (bands at 320 k-points) on 16 vCPUs, summing to 2.0 min.", "BoltzTraP2, band interpolation and Boltzmann transport (12 atoms, 6 bands, 806 irreducible k-points): 39 s on 4 vCPUs (AMD EPYC).", "Together these used 35 vCPU-minutes."]}}